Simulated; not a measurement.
{"formula": "MnSi(BO3)2", "space_group": "R-3", "property": "magnetic ordering temperature, exchange couplings and magnons", "method": {"name": "r²SCAN+U (U = 1.7 eV on Mn) fit to collinear orders' energies, with a classical Monte Carlo", "program": "The DFT code and UppASD 6.0.2", "known_error": "On oxides and fluorides with a U it was mostly too low, and came within a quarter of the measured ordering temperature for 7 of 9 in our first test but only 1 of 11 in a second, where it gave 0.1 to 2 times the measured one, and it was far too high for a ferromagnetic iodide."}, "notes": ["The couplings are from the energies of collinear orders, with the relaxed crystal held. 20 runs were made, in cells of up to 40 atoms. The k-meshes have 30 to 60 points.", "The magnons are from linear spin-wave theory without anisotropy.", "The Curie–Weiss temperature is much rougher than an ordering temperature, and can have the wrong sign where couplings compete.", "A coupling's neighbours are the number of such pairs that an atom of its first site has, on average.", "With the same couplings, quantum spins S would have mean-field and Curie–Weiss temperatures (S + 1)/S times as large as these classical ones.", "With a U the couplings and magnons may still be too strong. Classical spins order too low, which can hide that in the temperature.", "The remaining notes are on the crystal's structure and ground state.", "In our tests on oxides of divalent Mn or Ni, the gap in r²SCAN with a U was mostly too narrow, by up to 1.8 eV.", "r²SCAN+U can choose the wrong magnetic order, or give one to a crystal that really has none."], "caution": "Some of these results are doubtful; see the notes after them.", "structure": {"cell": {"a": 4.546, "c": 14.534}, "sites": [["Mn", "3a", 0, 0, 0], ["Si", "3b", 0, 0, 0.5], ["B", "6c", 0, 0, 0.2357], ["O", "18f", 0.0106, 0.3901, 0.9053]], "relaxed_in": "r²SCAN+U (U = 1.7 eV on Mn)", "starting_structure": "a calculated one from the Open Quantum Materials Database"}, "values": {"neel_temperature_K": 0.66, "mean_field_temperature_K": 1.5, "curie_weiss_temperature_K": -4.3, "model_keeps_the_order": true, "magnon_bandwidth_meV": 0.28, "fastest_magnon_speed_km_per_s": 0.16, "slowest_magnon_speed_km_per_s": 0.03, "mean_spins_with_what_they_induce_μB": {"Mn": 5.0}, "chief_couplings": [{"pair": "Mn–Mn", "distance_Å": 4.55, "neighbours": 6, "spins": "67% opposed", "J_meV": -0.13}, {"pair": "Mn–Mn", "distance_Å": 5.51, "neighbours": 6, "spins": "33% opposed", "J_meV": -0.01}, {"pair": "Mn–Mn", "distance_Å": 7.14, "neighbours": 6, "spins": "opposed", "J_meV": -0.02}, {"pair": "Mn–Mn", "distance_Å": 7.87, "neighbours": 6, "spins": "67% opposed", "J_meV": -0.01}, {"pair": "Mn–Mn", "distance_Å": 8.47, "neighbours": 6, "spins": "33% opposed", "J_meV": -0.01}]}, "ground_state": {"method": "r²SCAN+U", "program": "dft", "energy_above_hull_meV_per_atom": 59, "magnetic_order": "antiferromagnetic"}, "notes_on_the_results": {"notes": ["They are fitted to E = −Σ J e·e over pairs of unit vectors, so a positive J favours parallel spins. There are 7 couplings, out to 9.1 Å, which take in those of longer bonds. Of the couplings, 2 are too small to tell from none, and taken as none. The fit misses the energies by 0.00 meV per spin, where those energies span 0.75 meV per spin.", "All of one atom's couplings add up to: Mn +0.40 meV. In such a sum each counts as positive where it favours this order. In the model, parallel spins lie 0.75 meV per spin above this order, with the structure held.", "In the model this order is stable against every small turn, so no spiral, canting or other order lies lower.", "Couplings that oppose this order cancel 47% of those that favour it. The Monte Carlo's figure is sensitive to errors in that share."]}, "run_times": {"this_property": ["r²SCAN+U single point, 18 runs (spin-polarised): from 8 s (20 atoms, 60 k-points) to 22 s (40 atoms, 36 k-points) on 16 vCPUs (AMD EPYC), summing to 3.9 min.", "r²SCAN+U single point, 2 runs (20 atoms, 50 k-points, spin-polarised): 8 to 9 s each on 4 vCPUs (AMD EPYC).", "UppASD, classical Heisenberg Monte Carlo temperature scan with the model's ground state and spin waves (2 spins and 30 couplings per cell, supercells of some thousands of spins): 19 s on 16 vCPUs (AMD EPYC).", "Together these used 68 vCPU-minutes."]}}